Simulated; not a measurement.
{"formula": "CuIn2AsSe2", "space_group": "I-4m2", "property": "relaxed structure and formation energy", "method": {"name": "r²SCAN+rVV10", "program": "dft", "known_error": "On compounds with a large volume per atom in our tests, it missed measured formation enthalpies by 0.06 eV per atom and volumes by 1.7% on average. Its competing phases and elements may have used any of our builds. Put on one zero, their energies agreed within 0.13 meV per atom in nine of ten, but about one magnetic run in fifty ended in another state."}, "notes": ["A learned potential took the relaxation's first steps, and DFT finished it. No distortion of lower symmetry was looked for, except any that an order of spins or orbitals brings, so the crystal may be unstable against one.", "The hull is built from a list of measured and predicted phases of these elements, in the same method. Most of those were relaxed by a learned potential and then loosely by DFT, which in a few left the potential's cell as it was.", "In our tests the cohesive energies of 22 transition metals missed by 0.4 eV per atom on average, and a compound carries its elements' errors in proportion.", "The formation energy is relative to fcc Cu, fcc In, grey As and trigonal Se.", "Our list of phases has no other structure of this formula, so none was compared.", "The relaxed crystal is itself among the listed phases, one from the Materials Project.", "r²SCAN+rVV10 puts Cu's and Ag's filled d levels too high, so such a compound's gap is typically 0.6 to 1.1 eV too narrow, and can close."], "caution": "Some of these results are doubtful; see the notes after them.", "structure": {"cell": {"a": 4.189, "c": 17.451}, "sites": [["Cu", "2a", 0, 0, 0], ["In", "4e", 0, 0, 0.3391], ["As", "2c", 0, 0.5, 0.25], ["Se", "4f", 0, 0.5, 0.57]], "relaxed_in": "r²SCAN+rVV10", "before_relaxation": {"source": "a calculated one from the Materials Project", "space_group": "I-4m2", "cell": {"a": 4.253, "c": 17.821}, "sites": [["Cu", "2a", 0, 0, 0], ["In", "4e", 0, 0, 0.339], ["As", "2c", 0, 0.5, 0.25], ["Se", "4f", 0, 0.5, 0.57]]}}, "values": {"formation_energy_eV_per_atom": -0.468, "energy_above_hull_meV_per_atom": 9, "cohesive_energy_eV_per_atom": 3.45, "band_gap_eV": 0.0, "states_at_fermi_level_per_eV_per_atom": 0.004, "unenhanced_sommerfeld_coefficient_mJ_per_K2_per_mol_of_atoms": 0.009, "density_g_per_cm3": 5.71, "volume_Å3_per_atom": 25.52, "magnetic_order": "none", "dimensions_of_bonding": 3, "is_polar": false, "nearest_neighbours_Å": {"Cu–Se": 2.42, "In–As": 2.61}, "neighbours": {"Cu": "4 Se at 2.42 Å [CuSe₄ tetrahedron, angles 105 to 119°]", "In": "2 As at 2.61 Å and 2 Se at 2.63 Å [InAs₂Se₂ tetrahedron]", "As": "4 In at 2.61 Å", "Se": "2 Cu at 2.42 Å and 2 In at 2.63 Å"}, "lowest_mixture_of_other_formulas": [{"formula": "CuInSe2", "space_group": "I-42d", "share_of_atoms": 0.667, "formation_energy_eV_per_atom": -0.537, "structure_is_from": "the Materials Project"}, {"formula": "InAs", "space_group": "F-43m", "share_of_atoms": 0.333, "formation_energy_eV_per_atom": -0.36, "structure_is_from": "the Materials Project"}], "energy_above_that_mixture_meV_per_atom": 9}, "notes_on_the_results": {"notes": ["The states at the Fermi level are averaged over about 0.1 eV. The mesh of k-points doesn't resolve so few, so they and the Sommerfeld coefficient are only rough.", "Through its 4 Se, Cu shares corners with 4 Cu (Cu–Se–Cu 119°) and 8 In. Through its 2 As and 2 Se, In shares corners with 4 Cu and 8 In (In–Se/As–In 106 to 111°).", "No moments survive from a start with parallel spins.", "Any gap is under 0.05 eV, as the valence and conduction bands touch or nearly do."]}, "run_times": {"relaxation_and_ground_state": ["r²SCAN+rVV10 single point, 4 runs (6 atoms): from 8 s (64 k-points, spin-polarised) to 18 s (576 k-points) on 4 vCPUs (AMD EPYC), summing to 49 s.", "r²SCAN+rVV10 relaxation (6 atoms, 243 k-points, 6 steps): 19 s on 4 vCPUs (AMD EPYC).", "r²SCAN+rVV10 single point with band energies, 2 runs (6 atoms, 400 k-points): 13 s (bands at 157 k-points) and 22 s (bands at 460 k-points) on 16 vCPUs (AMD EPYC).", "r²SCAN+rVV10 single point with band energies (6 atoms, 400 k-points, bands at 11 k-points): 13 s on 4 vCPUs (AMD EPYC).", "Together these used 15 vCPU-minutes."]}}